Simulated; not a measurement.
{"formula": "CaRh3GaSn", "space_group": "P-6m2", "property": "Mössbauer parameters", "of": {"nucleus": "119Sn"}, "method": {"name": "r²SCAN", "program": "dft", "known_error": "In our tests its isomer shifts missed 27 measured ones by 0.12 mm/s on average, and its splittings were typically a quarter off, and too large for tin(II)."}, "notes": ["The parameters are for atoms at rest. Velocities are for the γ ray of 23.87 keV. The splitting has the sign of eQVzz, for the excited level's tabulated quadrupole moment Q of −132 mb (Stone, IAEA, INDC(NDS)-0833, 2021).", "The isomer shift is against CaSnO₃ or SnO₂, from the density at the nucleus by a straight line that is fitted to the measured shifts of 27 sites. How well it ranks similar crystals hasn't been tested.", "Spin–orbit coupling is left out, which can move the gradients at and beside Sn. In our tests it moved some heavy elements' by next to nothing, and Bi's in Bi₂Se₃ by over half."], "values": {"sites": {"Sn": {"isomer_shift_mm_per_s": 1.67, "quadrupole_splitting_mm_per_s": 1.22, "Vzz_1e21_V_per_m2": -14.7, "asymmetry": 0, "Vzz_axis": "along c"}}}, "structure": {"cell": {"a": 5.741, "c": 3.889}, "sites": [["Ca", "1a", 0, 0, 0], ["Rh", "3k", 0.4932, 0.5068, 0.5], ["Ga", "1c", "1/3", "2/3", 0], ["Sn", "1e", "2/3", "1/3", 0]], "relaxed_in": "r²SCAN", "starting_structure": "a calculated one from the Open Quantum Materials Database"}, "ground_state": {"method": "r²SCAN", "program": "dft", "energy_above_hull_meV_per_atom": 31, "magnetic_order": "none"}, "notes_on_the_results": {"notes": ["By Löwdin's projections, Sn's valence shell holds 1.30 s and 2.69 p electrons, of which the p orbital along the axis of Vzz holds 0.95 electrons, and the two across it 0.87 each on average. These counts move charge from anions to cations, so they compare only between sites with like neighbours, and to about 0.03 electron. In our tests an imbalance of under 0.2 electron followed the gradient poorly. In a few test crystals an s electron was worth about +3.6 mm/s of shift, and a p electron −0.4."]}, "run_times": {"this_property": ["r²SCAN single point with electric field gradients, 2 runs (6 atoms): 30 s (1,936 k-points) and 41 s (4,116 k-points) on 4 vCPUs (AMD EPYC).", "r²SCAN single point (6 atoms, 1,053 k-points): 24 s on 4 vCPUs (AMD EPYC).", "Together these used 6.3 vCPU-minutes."]}}